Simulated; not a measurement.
{"series": "Core levels after adsorption of the metal carbonyls on bare Co(0001)", "what_changes": "the metal", "about": "These values are gathered from the members' own records, and the series may have further members that aren't given here. A pair of members is compared in the methods that have both. The methods disagree on it if two put it in opposite orders, each by more than any stated margin, and it's otherwise too close to tell if one is within that margin. Signs are counted likewise. A percentage is null where the mean size is within the margin. Agreement between methods doesn't show that they're right.", "quantities": [{"quantity": "O 1s binding energy from the Fermi level, in eV", "methods_and_checks": ["Plane-wave PAW DFT in VASP 6.6.1, as the difference of total energies with and without a core hole, corrected on a surface for the hole's periodic images. Each functional takes the same structure, which r²SCAN+rVV10 in our DFT code relaxed, mostly from a learned potential's proposal. Each element's binding energies are tied to one measured line, so the functionals' agreement on their size shows little, and it's their changes between members that test them. The runs have a frozen core, and on our test molecules r²SCAN's 2p shifts of Al, Si, P and S were on average 6 to 7% larger than all-electron PySCF's, by up to 0.6 eV, and some metals' were off by as large a share or more. A small shift whose initial- and final-state parts nearly cancel can be off by a larger one. A member with unlike atoms of an element gives the sort that its note names. Unless the quantity names an element, that atom can be of another element from one member to the next, as the one that binds comes first. Outside metals each face has its own zero, its vacuum level, so a change of binding energy between faces includes that of their potentials, and spectra wouldn't show it as it stands. Members can differ in their site and coverage, and their own records have the known errors."], "members": [{"member": "Mo(CO)6", "note": "", "r²SCAN": 530.78, "RPBE": 530.79, "PBEsol": 530.92}, {"member": "W(CO)6", "note": "1s of O in W(CO)6, bonded to C, and to Co of the surface; its sort is unchecked against measurements", "r²SCAN": 531.28, "RPBE": 531.27, "PBEsol": 531.39}], "agreement": {"margin": 0.1, "all methods": {"on_each_member's_sign": {"agree": 2, "disagree": 0}, "on_each_pair's_order": {"agree": 1, "disagree": 0}}, "RPBE against r²SCAN": {"on_each_member's_sign": {"agree": 2, "disagree": 0}, "on_each_pair's_order": {"agree": 1, "disagree": 0}, "mean_difference": 0.0, "mean_absolute_difference_as_percent_of_the_mean_size": 0.0, "mean_absolute_difference_in_changes_between_members_as_percent_of_their_mean_size": 4.0}, "PBEsol against r²SCAN": {"on_each_member's_sign": {"agree": 2, "disagree": 0}, "on_each_pair's_order": {"agree": 1, "disagree": 0}, "mean_difference": 0.125, "mean_absolute_difference_as_percent_of_the_mean_size": 0.0, "mean_absolute_difference_in_changes_between_members_as_percent_of_their_mean_size": 6.0}}}, {"quantity": "C 1s binding energy from the Fermi level, in eV", "methods_and_checks": ["Plane-wave PAW DFT in VASP 6.6.1, as the difference of total energies with and without a core hole, corrected on a surface for the hole's periodic images. Each functional takes the same structure, which r²SCAN+rVV10 in our DFT code relaxed, mostly from a learned potential's proposal. Each element's binding energies are tied to one measured line, so the functionals' agreement on their size shows little, and it's their changes between members that test them. The runs have a frozen core, and on our test molecules r²SCAN's 2p shifts of Al, Si, P and S were on average 6 to 7% larger than all-electron PySCF's, by up to 0.6 eV, and some metals' were off by as large a share or more. A small shift whose initial- and final-state parts nearly cancel can be off by a larger one. A member with unlike atoms of an element gives the sort that its note names. Unless the quantity names an element, that atom can be of another element from one member to the next, as the one that binds comes first. Outside metals each face has its own zero, its vacuum level, so a change of binding energy between faces includes that of their potentials, and spectra wouldn't show it as it stands. Members can differ in their site and coverage, and their own records have the known errors."], "members": [{"member": "Mo(CO)6", "note": "", "r²SCAN": 285.13, "RPBE": 285.17, "PBEsol": 285.38}, {"member": "W(CO)6", "note": "1s of C in W(CO)6, bonded to O and W, and to 2 Co of the surface; its sort is unchecked against measurements", "r²SCAN": 285.59, "RPBE": 285.54, "PBEsol": 285.74}], "agreement": {"margin": 0.1, "all methods": {"on_each_member's_sign": {"agree": 2, "disagree": 0}, "on_each_pair's_order": {"agree": 1, "disagree": 0}}, "RPBE against r²SCAN": {"on_each_member's_sign": {"agree": 2, "disagree": 0}, "on_each_pair's_order": {"agree": 1, "disagree": 0}, "mean_difference": -0.005, "mean_absolute_difference_as_percent_of_the_mean_size": 0.0, "mean_absolute_difference_in_changes_between_members_as_percent_of_their_mean_size": 19.6}, "PBEsol against r²SCAN": {"on_each_member's_sign": {"agree": 2, "disagree": 0}, "on_each_pair's_order": {"agree": 1, "disagree": 0}, "mean_difference": 0.2, "mean_absolute_difference_as_percent_of_the_mean_size": 0.1, "mean_absolute_difference_in_changes_between_members_as_percent_of_their_mean_size": 21.7}}}, {"quantity": "shift from the substrate's own line, of a surface atom that the species has changed, in eV", "methods_and_checks": ["Plane-wave PAW DFT in VASP 6.6.1, as the difference of total energies with and without a core hole, corrected on a surface for the hole's periodic images. Each functional takes the same structure, which r²SCAN+rVV10 in our DFT code relaxed, mostly from a learned potential's proposal. Each element's binding energies are tied to one measured line, so the functionals' agreement on their size shows little, and it's their changes between members that test them. The runs have a frozen core, and on our test molecules r²SCAN's 2p shifts of Al, Si, P and S were on average 6 to 7% larger than all-electron PySCF's, by up to 0.6 eV, and some metals' were off by as large a share or more. A small shift whose initial- and final-state parts nearly cancel can be off by a larger one. A member with unlike atoms of an element gives the sort that its note names. Unless the quantity names an element, that atom can be of another element from one member to the next, as the one that binds comes first. Outside metals each face has its own zero, its vacuum level, so a change of binding energy between faces includes that of their potentials, and spectra wouldn't show it as it stands. Members can differ in their site and coverage, and their own records have the known errors."], "members": [{"member": "Mo(CO)6", "note": "2p3/2 of surface Co bonded to 9 Co, and to C and Mo of the species; its own record has a doubt; its sort is unchecked against measurements", "r²SCAN": -0.01, "RPBE": 0.01, "PBEsol": -0.01}, {"member": "W(CO)6", "note": "2p3/2 of surface Co bonded to 9 Co, and to C and W of the species; its own record has a doubt; its sort is unchecked against measurements", "r²SCAN": 0.08, "RPBE": 0.11, "PBEsol": 0.1}], "agreement": {"margin": 0.1, "all methods": {"on_each_member's_sign": {"agree": 0, "disagree": 0, "too_close_to_tell": 2}, "on_each_pair's_order": {"agree": 0, "disagree": 0, "too_close_to_tell": 1}}, "RPBE against r²SCAN": {"on_each_member's_sign": {"agree": 0, "disagree": 0, "too_close_to_tell": 2}, "on_each_pair's_order": {"agree": 0, "disagree": 0, "too_close_to_tell": 1}, "mean_difference": 0.025, "mean_absolute_difference_as_percent_of_the_mean_size": null, "mean_absolute_difference_in_changes_between_members_as_percent_of_their_mean_size": null}, "PBEsol against r²SCAN": {"on_each_member's_sign": {"agree": 0, "disagree": 0, "too_close_to_tell": 2}, "on_each_pair's_order": {"agree": 0, "disagree": 0, "too_close_to_tell": 1}, "mean_difference": 0.01, "mean_absolute_difference_as_percent_of_the_mean_size": null, "mean_absolute_difference_in_changes_between_members_as_percent_of_their_mean_size": null}}}]}